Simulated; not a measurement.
{"formula": "CaCu3Sn4O12", "space_group": "Im-3", "property": "relaxed structure and formation energy", "method": {"name": "r²SCAN", "program": "dft", "known_error": "On oxides and halides in our tests, it missed measured formation enthalpies by 0.07 eV per atom and volumes by 1% on average. Its competing phases and elements may have used any of our builds. Put on one zero, their energies agreed within 0.13 meV per atom in nine of ten, but about one magnetic run in fifty ended in another state."}, "notes": ["A learned potential took the relaxation's first steps, and DFT finished it. No distortion of lower symmetry was looked for, except any that an order of spins or orbitals brings, so the crystal may be unstable against one.", "The values with spin–orbit coupling rest on a further run, with no atom moved and the spins started along c. All the others leave it out.", "The hull is built from a list of measured and predicted phases of these elements, in the same method. Most of those were relaxed by a learned potential and then loosely by DFT, which in a few left the potential's cell as it was.", "In our tests the cohesive energies of 22 transition metals missed by 0.4 eV per atom on average, and a compound carries its elements' errors in proportion.", "The formation energy is relative to fcc Ca, fcc Cu, grey Sn and O₂ molecules.", "Our list of phases has no other structure of this formula, so none was compared.", "r²SCAN can choose the wrong magnetic order, or give one to a crystal that really has none."], "caution": "Some of these results are doubtful; see the notes after them.", "structure": {"cell": {"a": 7.664}, "sites": [["Ca", "2a", 0, 0, 0], ["Cu", "6b", 0, 0.5, 0.5], ["Sn", "8c", 0.25, 0.25, 0.25], ["O", "24g", 0, 0.1707, 0.3075]], "relaxed_in": "r²SCAN", "before_relaxation": {"source": "a calculated one from the Materials Project", "space_group": "Im-3", "cell": {"a": 7.767}, "sites": [["Ca", "2a", 0, 0, 0], ["Cu", "6b", 0, 0.5, 0.5], ["Sn", "8c", 0.25, 0.25, 0.25], ["O", "24g", 0, 0.1696, 0.3071]]}}, "values": {"formation_energy_eV_per_atom": -1.663, "energy_above_hull_meV_per_atom": 34, "cohesive_energy_eV_per_atom": 4.71, "band_gap_eV": 1.73, "gap_is_direct": false, "least_direct_gap_eV": 1.76, "density_g_per_cm3": 6.62, "volume_Å3_per_atom": 11.25, "magnetic_order": "ferromagnetic", "kind_of_order_is_decided_in_this_method": true, "net_moment_μB_per_formula_unit": 3.0, "formation_energy_with_spin_orbit_eV_per_atom": -1.659, "band_gap_with_spin_orbit_eV": 1.72, "dimensions_of_bonding": 3, "is_polar": false, "nearest_neighbours_Å": {"Cu–O": 1.97, "Sn–O": 2.06, "Ca–O": 2.7}, "neighbours": {"Ca": "12 O at 2.70 Å [CaO₁₂ icosahedron]", "Cu": "4 O at 1.97 Å [CuO₄ square, angles 83 to 97°]", "Sn": "6 O at 2.06 Å [SnO₆ octahedron]", "O": "1 Cu at 1.97 Å, 2 Sn at 2.06 Å and 1 Ca at 2.70 Å"}, "shortest_distances_of_other_pairs_Å": {"Ca–Sn": 3.32, "Cu–Sn": 3.32, "Ca–Cu": 3.83, "Cu–Cu": 3.83, "Sn–Sn": 3.83}, "lowest_mixture_of_other_formulas": [{"formula": "SnO2", "space_group": "P4_2/mnm", "share_of_atoms": 0.45, "formation_energy_eV_per_atom": -1.869, "structure_is_from": "the Materials Project"}, {"formula": "CuO", "space_group": "C2/c", "share_of_atoms": 0.3, "formation_energy_eV_per_atom": -0.771, "structure_is_from": "the Materials Project"}, {"formula": "CaSnO3", "space_group": "Pnma", "share_of_atoms": 0.25, "formation_energy_eV_per_atom": -2.5, "structure_is_from": "the Materials Project"}], "energy_above_that_mixture_meV_per_atom": 34}, "measured": ["The measured magnetic order is ferromagnetic, at low temperature (quoted by Cheng et al., Physical Review B, 2011).", "The measured Curie temperature is 10 K (quoted by Cheng et al., Physical Review B, 2011).", "A real order can be non-collinear, or repeat over a longer distance than any of the few arrangements that are calculated."], "notes_on_the_results": {"notes": ["Through its 12 O, Ca shares faces with 8 Sn, and edges with 6 Cu. Through its 4 O, Cu shares edges with 2 Ca, and corners with 8 Sn. Through its 6 O, Sn shares faces with 2 Ca, and corners with 6 Cu and 6 Sn (Sn–O–Sn 137°).", "The relaxed crystal is itself among the listed phases, one from the Materials Project, and the Materials Project or the COD lists a sample in its space group.", "The band gap runs from the top of the valence bands at Γ in the majority spin to the bottom of the conduction bands at N in the other. The least direct gap within one spin lies at Γ.", "Without a U, the gap in r²SCAN of a compound with moments on an open d shell can be several times too narrow."]}, "run_times": {"relaxation_and_ground_state": ["r²SCAN single point, 6 runs: from 3 s (20 atoms, 4×4×4 k-mesh, light settings) to 12 s (20 atoms, 54 k-points, spin-polarised, light settings) on 4 vCPUs (AMD EPYC), summing to 52 s.", "r²SCAN single point, 5 runs (spin-polarised): from 8 s (40 atoms, 3×3×3 k-mesh, light settings) to 21 s (40 atoms, 32 k-points, light settings) on 16 vCPUs (AMD EPYC), summing to 72 s.", "r²SCAN relaxation (20 atoms, 4×4×4 k-mesh, spin-polarised, 5 steps): 8 s on 16 vCPUs (AMD EPYC).", "r²SCAN single point with band energies, 2 runs (20 atoms, 6×6×6 k-mesh, spin-polarised): 10 s (bands at 7 k-points) and 11 s (bands at 24 k-points) on 16 vCPUs.", "r²SCAN single point with band energies (20 atoms, 3×3×3 k-mesh, bands at 11 k-points, spin-polarised): 15 s on 4 vCPUs (AMD EPYC).", "r²SCAN+SOC single point with band energies (20 atoms, 3×3×3 k-mesh, bands at 11 k-points): 63 s on 16 vCPUs (Intel Xeon).", "Together these used 48 vCPU-minutes."]}}